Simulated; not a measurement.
{"material": "amorphous Al₃₈Hf₃₂Sc₁₆Ta₁₄ oxide", "nominal_atomic_percent": {"Al": 13.57, "Hf": 11.43, "O": 64.29, "Sc": 5.71, "Ta": 5.0}, "how_its_cells_were_made": "The learned potential PET-MAD-S 1.6 cooled 6 melts of about 99 atoms (starting temperature 3800 to 4400 K) at 84 to 96 K/ps, with its pressure corrected to DFT's, to 45% of their starting temperature, and then to 300 K in a few ps. VASP, in r²SCAN+rVV10 without spin, then relaxed each glass's atoms and volume at 0 K. Springs kept the hot anions from pairing. So fast a quench leaves more disorder than a real glass has, and the composition may really crystallise or unmix.", "cell": "Number 4 of 5. One cell's values scatter about the glass's.", "atoms_in_the_cell": {"Al": 14, "Hf": 12, "O": 65, "Sc": 5, "Ta": 5}, "structure": {"method": "A learned potential's quench, last relaxed in r²SCAN+rVV10 by our DFT code.", "cubic_cell_side_angstrom": 10.497, "positions_angstrom": {"Al": [[6.92, 2.68, 0.71], [9.18, 0.81, 0.2], [6.55, 5.57, 2.4], [5.12, 8.57, 4.34], [4.67, 2.7, 8.97], [0.21, 9.39, 2.01], [3.52, 9.14, 9.88], [3.52, 1.05, 0.58], [9.97, 3.51, 1.05], [5.31, 4.27, 6.53], [2.76, 9.81, 3.02], [8.31, 9.1, 4.02], [4.53, 6.25, 9.58], [1.24, 7.57, 4.84]], "Hf": [[0.35, 7.03, 9.53], [0.08, 4.48, 4.66], [2.83, 6.94, 1.51], [2.28, 2.5, 3.36], [0.85, 10.21, 8.89], [6.17, 10.08, 1.98], [7.69, 4.44, 8.9], [9.53, 6.47, 2.23], [6.27, 10.21, 9.02], [1.09, 10.45, 5.51], [6.02, 2.7, 3.69], [9.3, 1.34, 3.5]], "O": [[7.48, 0.25, 7.45], [6.67, 8.68, 3.54], [8.13, 10.43, 2.63], [6.29, 6.06, 9.61], [4.83, 9.4, 5.89], [8.03, 2.59, 4.39], [8.84, 0.05, 5.13], [1.89, 8.77, 1.86], [8.57, 3.12, 7.65], [8.9, 6.11, 8.97], [5.84, 2.63, 6.04], [7.8, 6.13, 3.57], [0.36, 0.88, 7.11], [6.02, 1.61, 1.88], [2.28, 9.63, 7.14], [2.76, 1.23, 4.98], [2.11, 6.92, 6.27], [0.08, 8.73, 5.65], [4.17, 7.68, 0.17], [2.51, 0.19, 9.94], [0.15, 6.41, 4.07], [2.62, 6.78, 3.51], [6.64, 3.87, 2.1], [4.97, 1.18, 8.15], [10.15, 1.32, 9.35], [3.0, 0.9, 2.23], [6.2, 3.2, 9.66], [4.12, 3.43, 3.4], [3.75, 4.58, 5.81], [0.17, 3.88, 9.96], [8.36, 3.68, 0.17], [2.02, 4.45, 3.97], [9.59, 8.39, 2.96], [4.4, 9.18, 2.83], [1.5, 3.17, 1.45], [7.94, 7.92, 5.6], [2.13, 3.06, 8.56], [6.83, 8.88, 0.42], [7.62, 6.33, 1.24], [3.92, 6.67, 7.97], [0.97, 6.29, 1.04], [3.46, 5.3, 0.22], [9.8, 4.48, 2.54], [9.47, 1.9, 1.57], [0.79, 4.14, 6.51], [5.95, 4.84, 4.65], [0.37, 2.45, 4.25], [4.55, 9.06, 8.43], [9.46, 7.61, 0.42], [4.8, 10.35, 0.27], [4.62, 7.08, 5.18], [0.61, 0.09, 3.32], [2.38, 9.03, 4.59], [4.41, 4.18, 8.11], [7.39, 8.49, 8.48], [7.45, 0.9, 10.38], [1.62, 5.58, 9.01], [10.31, 10.0, 0.45], [1.88, 8.33, 9.57], [8.96, 5.14, 5.75], [4.83, 6.04, 2.5], [5.63, 0.81, 4.28], [10.12, 8.66, 8.39], [3.71, 2.65, 10.48], [6.69, 5.24, 7.08]], "Sc": [[8.79, 9.17, 6.96], [2.46, 5.01, 7.3], [0.14, 2.8, 8.03], [4.56, 0.91, 5.98], [7.75, 1.84, 6.33]], "Ta": [[7.46, 6.06, 5.45], [2.1, 3.96, 10.24], [3.83, 5.39, 4.09], [7.68, 7.39, 10.07], [3.58, 8.18, 6.83]]}}, "density": {"method": "The volume that VASP's r²SCAN+rVV10 gave after the learned potential's quench.", "known_error": "It was 4% from the measured density (root mean square) in 45 oxide glasses and dense films.", "g_per_cm3": 6.73}, "thermal_conductivity": {"method": "Calculated by the harmonic theory of Allen and Feldman, in r²SCAN+rVV10 without spin, by our plane-wave PAW DFT code. That relaxed the cell's atoms again at its volume, to 0.003 eV/Å, and found its force constants by perturbation theory, at 500 eV and Γ. They were interpolated to 4×4×4 wavevectors, with the long-ranged forces of the Born charges. A mode's diffusivity sums its couplings to the others by the heat flux, and we gave that sum's delta function a Gaussian's standard deviation of 1.3 meV, which is four spacings of the lower half of the modes. The modes have Bose–Einstein statistics, and the structure is frozen at every temperature. Anharmonicity, the long free paths of sound waves, any electrons' heat and a film's interfaces are left out.", "known_error": "It usually reads low, and it failed its check on films. For about 55 bulk oxide glasses at room temperature, it gave a median 0.8 of the measured value, and 0.65 to 1.1 for eight in ten. About a quarter of those were measured as diffusivities, which we multiplied by our own heat capacities. For 19 oxide and nitride films the median was 0.8 too, but that range was 0.5 to 1.6, and it predicted the changes between one laboratory's films no better than assuming none. In–Zn and In–Ga–Zn oxides read 0.45 to 0.75, and no oxide of Hf or Zr could be checked. Other temperatures are nearly unchecked, and the cold values can be much lower still, as Si₃N₄'s was at 100 K.", "at_300_k_w_per_m_k": 0.969, "along_x_y_and_z_at_300_k_w_per_m_k": [0.962, 0.985, 0.96], "by_temperature_w_per_m_k": {"100 K": 0.42, "150 K": 0.619, "200 K": 0.773, "250 K": 0.887, "300 K": 0.969, "400 K": 1.07, "500 K": 1.13, "600 K": 1.17}}, "dielectric_response": {"method": "Perturbation theory in r²SCAN+rVV10 by our DFT code, on a shifted 2×2×2 mesh, with the ions' part from the harmonic modes at Γ. One soft mode can dominate that part in a cell.", "known_error": "These weren't themselves checked against measurements. In 356 oxide cells both constants were a median 2% above those of a method in VASP, whose static constant erred by about 25% against measured oxides. That one was 1.6 to 1.8 times too high for five of nine films with much La or Zr, and only 0.4 to 0.6 of the four highest measured constants, those of Nb₂O₅, SrTa₂O₆, LaLuO₃ and a bismuth borate.", "electronic_dielectric_constant": 3.97, "static_dielectric_constant": 17.1, "mean_born_charges_e": {"Al": 3.01, "Hf": 4.94, "O": -2.28, "Sc": 3.82, "Ta": 5.57}}, "notes_on_the_results": {"remarks": ["One melt gave no relaxation. The relaxation stalled."]}, "run_times": ["r²SCAN+rVV10 relaxation, perturbation theory with a field and Allen–Feldman sums in our DFT code (101 atoms): 637 s on 16 vCPUs (AMD EPYC)."]}